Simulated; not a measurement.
{"formula": "SmCoB5O10", "space_group": "P2_1/c", "property": "relaxed structure and formation energy", "method": {"name": "r²SCAN+U (U = 2.3 eV on Co)", "program": "our DFT code", "known_error": "On oxides and halides with a U in our tests, it missed measured formation enthalpies by 0.03 eV per atom and volumes by 1% on average. Its competing phases and elements may have used any of our builds. Put on one zero, their energies agreed within 0.13 meV per atom in nine of ten, but about one magnetic run in fifty ended in another state."}, "notes": ["The hull is built from a list of measured and predicted phases of these elements, in the same method. Most of those were relaxed by a learned potential and then loosely by DFT, which in a few left the potential's cell as it was.", "The energies of the metals with a U, and of O₂, F₂ and Cl₂, each have a shift that is fitted to measured formation enthalpies.", "A label such as B1 counts that element's sites, in the structure's order.", "Our list of phases has no other structure of this formula, so none was compared.", "Sm is calculated as trivalent, with its 4f electrons held in the core, so their moment and levels are left out. Its PAW file is pslibrary's, regenerated with an added f projector that was set by agreement with VASP.", "Holding 4f in the core leaves false steps in formation energy from one lanthanide to the next. In our tests against measurement, and relative to La₂O₃, the sesquioxides in plain r²SCAN are bound too weakly by 0.4 eV for each Pr, 0.25 for Nd and 0.1 for Sm, and too strongly by up to 0.1 for Tb to Er and 0.2 for Tm. Gd's and Lu's, with 4f in the valence, are 0.15 and 0.2 too weak on that scale. The steps are smaller in alloys. The energy above the hull mostly cancels these steps. A frozen 4f shell overstates the lanthanides' contraction. In our r²SCAN tests against measured cells, insulators' volumes were typically 2% too large with Pr or Nd and 1 to 2% too small with Dy to Tm, against 0.5% too large with Y, La or Lu. Sm's empty 4f level may really lie below the conduction band, and narrow the gap.", "In our tests on oxides, the gap in r²SCAN with a U missed measured ones by 0.5 eV on average, and was about as often too wide as too narrow.", "r²SCAN+U can choose the wrong magnetic order, or give one to a crystal that really has none."], "caution": "Some of these results are doubtful; see the notes after them.", "values": {"formation_energy_eV_per_atom": -2.768, "energy_above_hull_meV_per_atom": 0, "band_gap_eV": 3.9, "gap_is_direct": true, "least_direct_gap_eV": 3.9, "density_g_per_cm3": 4.56, "volume_Å3_per_atom": 9.07, "magnetic_order_without_4f_moments": "ferromagnetic", "kind_of_order_is_decided_in_this_method": false, "net_moment_without_4f_moments_μB_per_formula_unit": 3.0, "dimensions_of_bonding": 3, "is_polar": false, "nearest_neighbours_Å": {"B–O": 1.34, "Co–O": 2.06, "Sm–O": 2.32}, "neighbours": {"Sm": "10 O at 2.32 to 2.89 Å", "Co": "6 O at 2.06 to 2.27 Å", "B1, B3 and B4": "4 O at 1.44 to 1.50 Å", "B2 and B5": "3 O at 1.34 to 1.39 Å", "O1, O7 and O8": "2 B at 1.36 to 1.50 Å (121 to 122° apart) and 1 Sm at 2.45 to 2.66 Å", "O2": "2 B at 1.47 and 1.49 Å (123° apart) and 2 Sm at 2.56 and 2.65 Å", "O3": "1 B at 1.34 Å and 2 Sm at 2.32 and 2.38 Å", "O4": "2 B at 1.48 Å (121° apart), 1 Co at 2.27 Å and 1 Sm at 2.49 Å", "O5": "2 B at 1.48 and 1.49 Å (123° apart), 1 Co at 2.22 Å and 1 Sm at 2.89 Å", "O6 and O10": "2 B at 1.37 to 1.48 Å (119 to 123° apart) and 1 Co at 2.10 to 2.11 Å", "O9": "1 B at 1.37 Å, 2 Co at 2.06 and 2.10 Å and 1 Sm at 2.48 Å"}, "shortest_distances_of_other_pairs_Å": {"Sm–B": 2.77, "Co–Co": 3.18, "Sm–Co": 3.51, "Sm–Sm": 3.98}, "lowest_mixture_of_other_formulas": [{"formula": "SmB3O6", "space_group": "Pnma", "share_of_atoms": 0.588, "formation_energy_eV_per_atom": -3.075, "structure_is_from": "the Materials Project"}, {"formula": "Co4B6O13", "space_group": "I-43m", "share_of_atoms": 0.271, "formation_energy_eV_per_atom": -2.239, "structure_is_from": "the Materials Project"}, {"formula": "CoB4O7", "space_group": "Pbca", "share_of_atoms": 0.141, "formation_energy_eV_per_atom": -2.457, "structure_is_from": "the Materials Project"}], "energy_above_that_mixture_meV_per_atom": -6}, "measured": ["Measured at an unlisted temperature: a = 8.610 Å, b = 7.580 Å, c = 12.560 Å and β = 131.24° (Kristallografiya 19, 737, 1974; COD 1511536). The relaxed volume is 0.1% larger. In the measured cell, the relaxed fractional coordinates put the farthest atom 0.38 Å from its measured place.", "Measured: volume 9.06 Å³/atom (diffraction)."], "structure": {"cell": {"a": 8.628, "b": 7.606, "c": 12.416, "beta": 130.79}, "sites": [["Sm", "4e", 0.0531, 0.1863, 0.2359], ["Co", "4e", 0.4709, 0.5912, 0.8727], ["B", "4e", 0.0903, 0.6727, 0.6074], ["B", "4e", 0.1545, 0.596, 0.0002], ["B", "4e", 0.2725, 0.0332, 0.0526], ["B", "4e", 0.3489, 0.5788, 0.2622], ["B", "4e", 0.4819, 0.1862, 0.913], ["O", "4e", 0.0273, 0.7243, 0.9857], ["O", "4e", 0.0894, 0.1077, 0.9147], ["O", "4e", 0.1161, 0.5449, 0.8814], ["O", "4e", 0.207, 0.716, 0.2368], ["O", "4e", 0.2273, 0.5232, 0.6442], ["O", "4e", 0.3159, 0.5342, 0.1321], ["O", "4e", 0.3185, 0.085, 0.8081], ["O", "4e", 0.3225, 0.6269, 0.5091], ["O", "4e", 0.428, 0.1526, 0.4288], ["O", "4e", 0.4463, 0.1506, 0.1312]], "relaxed_in": "r²SCAN+U (U = 2.3 eV on Co)", "before_relaxation": {"source": "a measured one from the Crystallography Open Database", "space_group": "P2_1/c", "cell": {"a": 8.61, "b": 7.58, "c": 12.56, "beta": 131.24}, "sites": [["Sm", "4e", 0.054, 0.187, 0.237], ["Co", "4e", 0.468, 0.592, 0.872], ["B", "4e", 0.094, 0.67, 0.606], ["B", "4e", 0.166, 0.584, 0.004], ["B", "4e", 0.28, 0.017, 0.063], ["B", "4e", 0.351, 0.574, 0.257], ["B", "4e", 0.477, 0.18, 0.92], ["O", "4e", 0.05, 0.724, 0.988], ["O", "4e", 0.092, 0.097, 0.925], ["O", "4e", 0.172, 0.547, 0.899], ["O", "4e", 0.2, 0.711, 0.225], ["O", "4e", 0.234, 0.516, 0.653], ["O", "4e", 0.315, 0.505, 0.132], ["O", "4e", 0.316, 0.082, 0.812], ["O", "4e", 0.324, 0.637, 0.514], ["O", "4e", 0.432, 0.149, 0.428], ["O", "4e", 0.442, 0.153, 0.129]]}}, "notes_on_the_results": {"notes": ["DFT reaches this structure both by itself and after a learned potential has taken the relaxation's first steps. No distortion of lower symmetry was looked for, except any that an order of spins or orbitals brings, so the crystal may be unstable against one.", "Through its 10 O, Sm shares edges with 2 Sm, 1 Co and 5 B, and corners with 2 Co and 7 B. Through its 6 O, Co shares edges with 1 Sm, 1 Co and 2 B, and corners with 2 Sm and 6 B. Through its 3 to 4 O, each B shares edges with 0 to 2 Sm and 0 to 1 Co, and corners with 1 to 2 Sm, 0 to 2 Co and 2 to 4 B (B–O–B 119 to 123°).", "The formation energy is relative to rhombohedral Sm, Co's fitted energy, α-rhombohedral B and O₂'s fitted energy.", "The SmB₃O₆ in the mixture lies 16 meV per atom below a measured form, which is in space group C2/c (COD 1510947).", "The relaxed crystal is itself among the listed phases, one from the Materials Project, and the Materials Project or the COD lists a sample in its space group.", "The magnetic order is undecided, since the lowest states are too close to rank with confidence.", "Occupations of the d shells' natural orbitals, out of 1 for each spin, with U = 2.3 eV on Co: Co, majority 1.00 × 4, 0.99 and minority 1.00, 0.99, 0.11, 0.08, 0.04.", "The electrons with a U may settle in several states, and this is the lowest that a search found in this cell.", "The band gap is direct, at Γ. Both edges of the gap belong to the minority spin. The conduction bands are as low at the zone-boundary point k = (0.5, 0, −0.5), to within 0.01 eV. Here k is in the reciprocal axes of the conventional cell."]}, "run_times": {"relaxation_and_ground_state": ["The learned potential PET-OMat, first guess at the structure, which DFT may not use (68 atoms): 27 s on 4 vCPUs (AMD EPYC).", "Our DFT code, r²SCAN+U single point, 28 runs: from 8 s (68 atoms, 12 k-points, light settings) to 3.3 min (68 atoms, 75 k-points, spin-polarised) on 16 vCPUs (AMD EPYC), summing to 21 min.", "Our DFT code, r²SCAN+U search for the lowest filling of the orbitals, 2 runs (68 atoms, 4 k-points, spin-polarised, light settings): 4.5 to 5.0 min each on 16 vCPUs (AMD EPYC).", "Our DFT code, r²SCAN+U search for the lowest filling of the orbitals (68 atoms, 4 k-points, spin-polarised, light settings): 1.7 min on 4 vCPUs (AMD EPYC).", "Our DFT code, r²SCAN+U relaxation, 2 runs (68 atoms, spin-polarised): 43 s (12 k-points, 6 steps) and 61 s (3×3×3 k-mesh, 7 steps) on 16 vCPUs.", "Our DFT code, r²SCAN+U single point with band energies, 2 runs (68 atoms, 75 k-points, spin-polarised): 59 s (bands at 20 k-points) and 1.8 min (bands at 70 k-points) on 16 vCPUs (AMD EPYC).", "Together these used 9.5 vCPU-hours."]}}